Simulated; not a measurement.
{"material": "amorphous Sb₅₉Te₂₃Se₁₈", "nominal_atomic_percent": {"Sb": 59.0, "Se": 18.0, "Te": 23.0}, "how_its_cells_were_made": "A learned potential (a NEP) cooled 6 melts of about 100 atoms (starting temperature 1200 K) at 0.7 to 6.3 K/ps, under 0.3 GPa, and another, PET-MAD, annealed them. VASP, in r²SCAN+rVV10 without spin, then relaxed each glass's atoms and volume at 0 K. The melts were cooled under a load, which was chosen to bring six trial glasses near their measured densities. So fast a quench leaves more disorder than a real glass has, and the composition may really crystallise or unmix.", "cell": "Number 5 of 6. One cell's values scatter about the glass's.", "atoms_in_the_cell": {"Sb": 58, "Se": 18, "Te": 23}, "structure": {"method": "A learned potential's quench, last relaxed in r²SCAN+rVV10 by our DFT code.", "cubic_cell_side_angstrom": 14.867, "positions_angstrom": {"Sb": [[12.56, 11.17, 3.94], [10.94, 12.9, 5.67], [9.84, 4.7, 1.35], [4.93, 6.75, 8.74], [13.15, 7.4, 2.32], [10.86, 1.46, 2.78], [12.71, 2.03, 5.39], [12.99, 6.96, 9.86], [4.5, 7.83, 11.42], [13.32, 6.08, 12.67], [7.01, 5.73, 4.38], [1.3, 8.11, 14.42], [6.81, 1.76, 2.41], [3.68, 3.97, 12.32], [1.83, 6.84, 11.87], [0.43, 13.05, 11.32], [5.62, 1.84, 12.4], [12.72, 2.94, 10.04], [11.02, 9.04, 10.39], [5.69, 12.85, 14.83], [14.16, 10.07, 6.07], [12.25, 8.0, 6.86], [11.98, 0.21, 9.42], [3.05, 7.54, 6.71], [9.07, 0.62, 9.67], [9.46, 8.61, 14.5], [3.88, 0.27, 10.76], [6.56, 11.85, 8.78], [9.93, 9.97, 2.16], [0.5, 8.72, 10.08], [8.29, 8.82, 6.9], [7.11, 9.62, 2.58], [5.6, 5.3, 0.68], [1.48, 2.36, 2.31], [2.44, 11.61, 7.78], [2.03, 6.25, 1.66], [9.24, 14.07, 3.54], [3.83, 4.11, 9.09], [14.33, 3.3, 14.1], [5.48, 12.8, 11.27], [13.32, 8.44, 14.38], [0.34, 5.12, 7.64], [9.77, 11.89, 11.16], [9.85, 1.22, 0.06], [4.62, 0.65, 0.58], [2.28, 10.52, 1.12], [7.39, 10.18, 11.15], [2.16, 14.66, 13.08], [9.45, 12.35, 0.64], [2.45, 0.75, 6.57], [10.2, 4.29, 6.54], [0.38, 13.56, 8.43], [4.73, 2.63, 6.77], [11.7, 2.51, 13.03], [6.48, 3.29, 10.03], [3.78, 14.06, 4.59], [14.44, 13.2, 3.05], [5.05, 3.93, 3.22]], "Se": [[0.73, 2.15, 4.75], [8.19, 3.33, 14.68], [6.13, 1.17, 8.51], [2.61, 14.79, 2.15], [4.19, 13.5, 7.38], [3.44, 11.82, 13.94], [10.44, 1.65, 6.75], [8.78, 13.23, 8.36], [5.78, 5.72, 12.33], [8.2, 6.7, 1.48], [3.21, 4.01, 0.02], [9.13, 3.42, 3.61], [13.25, 14.4, 5.57], [10.65, 11.01, 13.51], [14.28, 2.67, 7.81], [14.41, 1.27, 0.93], [4.3, 7.51, 1.24], [10.36, 10.06, 8.04]], "Te": [[13.19, 11.61, 8.29], [14.67, 11.66, 0.59], [1.77, 12.0, 4.51], [10.69, 5.19, 13.06], [7.13, 0.49, 4.98], [0.78, 8.39, 3.23], [14.4, 10.42, 12.1], [13.46, 5.8, 5.55], [0.99, 2.07, 11.78], [8.03, 11.14, 5.37], [8.65, 7.61, 10.63], [12.77, 14.21, 12.0], [10.1, 7.53, 5.07], [3.4, 10.97, 10.39], [6.83, 9.56, 14.47], [8.35, 14.23, 12.14], [13.7, 4.7, 1.92], [2.39, 4.97, 5.68], [7.45, 4.78, 7.02], [5.26, 7.96, 4.95], [10.46, 4.55, 9.37], [11.84, 13.81, 1.07], [5.79, 12.12, 2.65]]}}, "density": {"method": "The volume that VASP's r²SCAN+rVV10 gave after the learned potential's quench.", "known_error": "It was about 4% under the measured density in 32 chalcogenide glasses and films.", "g_per_cm3": 5.77}, "thermal_conductivity": {"method": "Calculated by the harmonic theory of Allen and Feldman, in r²SCAN+rVV10 without spin, by our plane-wave PAW DFT code. That relaxed the cell's atoms again at its volume, to 0.003 eV/Å, and found its force constants by perturbation theory, at 300 eV and Γ. They were interpolated to 4×4×4 wavevectors, with the long-ranged forces of the Born charges. A mode's diffusivity sums its couplings to the others by the heat flux, and we gave that sum's delta function a Gaussian's standard deviation of 0.29 meV, which is four spacings of the lower half of the modes. The modes have Bose–Einstein statistics, and the structure is frozen at every temperature. Anharmonicity, the long free paths of sound waves, any electrons' heat and a film's interfaces are left out.", "known_error": "It usually reads low, and it failed its check on changes. For about 35 chalcogenide glasses and films at room temperature, it gave a median of about 0.75 of the measured value, and 0.6 to 1.15 for eight in ten. Most bulk selenides read about 0.7, as did Ge₂Sb₂Te₅, the best-measured film, while one laboratory's films and two Te-rich glasses mostly read high. It followed the changes among bulk Ge–Ga–Se glasses, but among like tellurides it did worse than assuming none. Other temperatures are unchecked, and many such glasses soften or crystallise below 600 K.", "at_300_k_w_per_m_k": 0.159, "along_x_y_and_z_at_300_k_w_per_m_k": [0.156, 0.159, 0.163], "by_temperature_w_per_m_k": {"100 K": 0.148, "150 K": 0.155, "200 K": 0.157, "250 K": 0.158, "300 K": 0.159, "400 K": 0.16, "500 K": 0.16, "600 K": 0.16}}, "dielectric_response": {"method": "Perturbation theory in r²SCAN+rVV10 by our DFT code, on one shifted k-point, with the ions' part from the harmonic modes at Γ. One soft mode can dominate that part in a cell.", "known_error": "These weren't checked against measurements, and defect levels in a quenched cell's gap can inflate them. In 99 chalcogenide cells the electronic constant was a median 6% above that of a method in VASP, and the static one 9%. In this cell, the program warned that the k-points may be too few for this response.", "electronic_dielectric_constant": 21.0, "static_dielectric_constant": 46.2, "mean_born_charges_e": {"Sb": 1.78, "Se": -2.99, "Te": -2.15}}, "notes_on_the_results": {"remarks": ["3 of the 6 melts showed Bragg peaks at first, and ended amorphous only when cooled again, faster."]}, "run_times": ["r²SCAN+rVV10 relaxation, perturbation theory with a field and Allen–Feldman sums in our DFT code (99 atoms): 2,873 s on 16 vCPUs (AMD EPYC)."]}